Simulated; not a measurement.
{"formula": "AgInO2", "space_group": "R-3m", "property": "a U for most anions' p and metals' d shells, and the gap", "method": {"name": "ACBN0, starting from the crystal as relaxed in r²SCAN", "program": "Octopus 16.4; Quantum ESPRESSO 7.5", "run_in": "PBEsol+U by ACBN0", "as_run": ["Octopus calculated a U, less its J, for each shell below, from its own orbitals and occupations by ACBN0, self-consistently in PBEsol, without spin or spin–orbit coupling and with no atom moved."], "by_quantity": ["band gap: PBEsol with ACBN0's U's"], "in_general": "ACBN0 gives most anions' p shells and most metals' filled or filling d shells a U, from their Hartree–Fock energy, self-consistently in PBEsol without spin–orbit coupling. Its orbitals aren't orthogonalised, which can change gaps by 1 eV. A magnet starts from its ground state's order, and its orbitals' states aren't searched. On 67 crystals, four magnetic, our tests missed measured gaps by 0.5 eV on average, and by up to 2.4. Octopus calculates the U's and the bands, and Quantum ESPRESSO checks the gap with the same U's. Our own scripts read the gaps from them."}, "notes": ["Octopus calculated a U, less its J, for each shell below, from its own orbitals and occupations by ACBN0, self-consistently in PBEsol, without spin or spin–orbit coupling and with no atom moved.", "Hubbard U: Ag 4d 5.53, In 4d 13.77 and O 2p 4.69 eV. No other shell gets one. A state counts towards a U by its share on that shell, so the U is smaller, often by half, where the shell's band mixes with another.", "The band edges were sought on the k-mesh, and at the ground state's own edges and nearest valleys."], "structure": {"cell": {"a": 3.284, "c": 18.951}, "sites": [["Ag", "3a", 0, 0, 0], ["In", "3b", 0, 0, 0.5], ["O", "6c", 0, 0, 0.11]], "relaxed_in": "r²SCAN", "starting_structure": "a measured one from the Crystallography Open Database"}, "values": {"band_gap_by_ACBN0_in_eV": 1.48, "mean_U_of_the_most_electronegative_anion's_p_shell_by_ACBN0_in_eV": 4.7}, "notes_on_the_results": {"notes": ["Band gap: those U's give 1.48 eV (Quantum ESPRESSO, which checks it, gives 1.47 eV). It is indirect, and the least direct one is 2.28 eV. In plain PBEsol, on the same structure, the gap is 0.27 eV."]}, "run_times": {"this_calculation": ["Octopus, PBEsol ACBN0 self-consistent DFT+U ground state with a second run without U (4 atoms, 32 k-points, 20×40×20 real-space grid): 98 s on 16 vCPUs (AMD EPYC)."]}}